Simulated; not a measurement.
{"formula": "YRh3B", "space_group": "Pm-3m", "property": "magnetic ordering temperature, exchange couplings and magnons", "method": {"name": "r²SCAN linear response, with a classical Monte Carlo", "program": "The DFT code and UppASD 6.0.2"}, "notes": ["The spins are turned slightly, with all the electrons free to relax, and the energy is mapped on E = −Σ J e·e over pairs of unit vectors, so a positive J favours parallel spins.", "The Curie–Weiss temperature is much rougher than an ordering temperature, and can have the wrong sign where couplings compete.", "A coupling's neighbours are the number of such pairs that an atom of its first site has, on average."], "caution": "Some of these results are doubtful; see the notes after them.", "values": {"curie_temperature_K": 95, "mean_field_temperature_K": 122, "curie_weiss_temperature_K": 122, "model_keeps_the_order": true, "magnon_bandwidth_meV": 490, "spin_wave_stiffness_meV_Å2": 324, "exchange_stiffness_pJ_per_m": 1.0, "mean_spins_with_what_they_induce_μB": {"Rh": 0.19}, "chief_couplings": [{"pair": "Rh–Rh", "distance_Å": 2.95, "neighbours": 8, "J_meV": 2.83}, {"pair": "Rh–Rh", "distance_Å": 4.18, "neighbours": 2, "J_meV": -0.8}, {"pair": "Rh–Rh", "distance_Å": 4.18, "neighbours": 4, "J_meV": -0.1}, {"pair": "Rh–Rh", "distance_Å": 5.11, "neighbours": 16, "J_meV": 0.52}, {"pair": "Rh–Rh", "distance_Å": 5.9, "neighbours": 12, "J_meV": 0.53}, {"pair": "Rh–Rh", "distance_Å": 7.81, "neighbours": 32, "J_meV": 0.06}, {"pair": "Rh–Rh", "distance_Å": 8.86, "neighbours": 8, "J_meV": -0.22}, {"pair": "Rh–Rh", "distance_Å": 8.86, "neighbours": 16, "J_meV": 0.0}, {"pair": "Rh–Rh", "distance_Å": 11.81, "neighbours": 8, "J_meV": -0.23}, {"pair": "Rh–Rh", "distance_Å": 11.81, "neighbours": 4, "J_meV": -0.07}]}, "structure": {"cell": {"a": 4.175}, "sites": [["Y", "1a", 0, 0, 0], ["Rh", "3c", 0, 0.5, 0.5], ["B", "1b", 0.5, 0.5, 0.5]], "relaxed_in": "r²SCAN", "starting_structure": "a measured one from the Crystallography Open Database"}, "ground_state": {"method": "r²SCAN", "program": "dft", "energy_above_hull_meV_per_atom": 0, "magnetic_order": "ferromagnetic", "kind_of_order_is_decided_in_this_method": false}, "notes_on_the_results": {"notes": ["No d or f shell in it has a moment of over 0.25 μB, so the model takes the atoms with the largest moments for its spins. Such moments needn't act as rigid spins, so its temperatures may be far off.", "In this calculation it is a metal.", "All of one atom's couplings add up to: Rh +31.6 meV. The model fades them out between 12 and 24 Å, and each sum is of the faded ones, though the chief couplings are given whole.", "In the model this order is stable against every small turn, so no spiral, canting or other order lies lower.", "Moments this small change their size as they turn, which the model leaves out, so the temperatures may be wrong by a factor of two or more.", "The magnons are from linear spin-wave theory without anisotropy. The higher magnons would be broadened by the electrons' spin flips. The model holds these small moments at a fixed size, so its magnons may be far off.", "The response is on a k-mesh of 1,372 points, with a smearing of 0.1 eV.", "A metal's distant couplings converge slowly. In our test on 142 metals of up to 16 atoms, by the force theorem, a k-mesh 1.5 times as fine, with the couplings faded out by 36 Å, changed the mean-field temperature by a median 1%. It changed those stiffnesses and magnon speeds that we would give as values by a median 3%, and one in ten by over 14%, and it reversed the order's stability against small turns in 9 of the metals.", "The remaining notes are on the crystal's structure and ground state.", "The magnetic order is undecided, since the lowest states are too close to rank with confidence. DFT often gives a metal weak moments that the real one lacks, so this one's may not be real."]}, "run_times": {"this_property": ["r²SCAN single point (5 atoms, 256 k-points, spin-polarised, light settings): 5 s on 4 vCPUs (Intel Xeon).", "r²SCAN single point with exchange couplings (5 atoms, 1,372 k-points, spin-polarised): 6.0 min on 4 vCPUs (Intel Xeon).", "UppASD, classical Heisenberg Monte Carlo temperature scan with the model's ground state and spin waves (3 spins and 3,549 couplings per cell, supercells of some thousands of spins): 6.3 min on 4 vCPUs (AMD EPYC).", "Together these used 50 vCPU-minutes."]}}